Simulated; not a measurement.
{"material": "Tm on β-Ga₂O₃(010)", "family": "contacts to zinc oxide and gallium oxide", "design": {"semiconductor": "beta-Ga2O3", "face": "(010)", "contact": "Tm"}, "name": "Tm on β-Ga₂O₃(010)", "semiconductor": "beta-Ga2O3", "semiconductor_face": "(010)", "contact": "Tm", "contact_structure": "hcp", "contact_space_group": "P6_3/mmc", "spin": "none, so any magnetic order is left out", "terminating_element": null, "segregated_element": null, "method": "Periodic cells of alternating semiconductor and contact, each with two interfaces and its own orientation of the contact, which takes the strain. The learned potential PET-MAD chose each cell's endings and arrangement. Our DFT code then relaxed all but the semiconductor's middle in r²SCAN (PAW, 480 eV). A barrier joins r²SCAN's Fermi level to the bulk's HSE06 band edges through the electrostatic potential in that middle. It and the interface energy are means of the cell's two interfaces. The interface energy is against the bulk semiconductor and the strained contact, whose strain energy is the learned potential's, at the chemical potentials given, which are in the middle of any range that is left free, and against the pure element for any added atoms. That with no reservoir has each cell at the potentials that favour it least, of those that the two crystals allow. A relaxation has settled once its forces are under 0.12 eV/Å and the next step promises under 0.03 eV, or once they are under 0.35 eV/Å and two steps have gained under 0.03 eV.", "check_against_measurements": {"summary": "This method failed its comparison with measurements on such contacts. Against published electron barriers of 28 contacts on ZnO and β-Ga₂O₃, it was 0.57 eV off (root mean square), and 0.28 eV too low on average. The difference between two contacts was 0.75 eV off, which is worse than the 0.25 eV of predicting none, as it makes barriers vary with the metal far more than measured ones do. Compounds and interface energies are unchecked. That comparison came before the search was made to favour stoichiometric faces, and a rerun of most of its cases was still worse than predicting none. The calculated gaps of ZnO and β-Ga₂O₃ are only 2.50 and 4.19 eV, against a measured 3.35 (as quoted in Allen's thesis, University of Canterbury, 2008) and 4.88 (as quoted by Mock et al., Physical Review B 96, 245205, 2017), so hole barriers are probably too low. So these values are this method's, and aren't known to be a real contact's.", "properties": {}}, "known_limit": "Where our DFT code holds a lanthanide's 4f shell in the core, it uses pslibrary's PAW files with an added f projector. That projector was set by agreement with VASP, so a repeat in VASP isn't wholly independent.", "notes": ["the 4f electrons of Tm are held in the core, as for a trivalent atom", "every interface is clean and at 0 K; the search lets the outer 3 to 4 Å of each crystal mix, which for a reactive metal can take up most or all of the contact, as that may be only 11 Å thick", "the search is short and can miss the lowest arrangement, and the barriers have no image lowering or band bending", "the k-mesh is shifted to leave out the zone's centre, so states at a band's very edge aren't sampled; a negative barrier means that the Fermi level lies in the band, and its size is rough", "the learned potential was given Y in place of Tm", "in choosing the cells, any more or less O than a stoichiometric face has was priced at whichever end of the semiconductor's range of chemical potentials favours it least"], "caution": "Some of these results are doubtful; see the notes after them.", "electron_barrier_eV": -0.04, "hole_barrier_eV": 4.23, "hse06_band_gap_eV": 4.19, "interface_energy_J_per_m2": -6.15, "interface_energy_with_no_reservoir_J_per_m2": -4.94, "values_are": "means over the cells", "cells_without_a_result": 0, "barrier_standard_error_eV": 0.27, "barrier_standard_error_is": "from the 0.27 eV by which such a contact's cells usually scatter", "chemical_potentials_against_the_elements_eV": {"Ga": -2.61, "O": -1.74, "Tm": 0.0}, "cells": [{"contact_face": "(0001)", "contact_strains_percent": [-4.5, -5.8], "area_angstrom2": 69.1, "formula": "Ga52O84Tm37", "electron_barrier_eV": -0.04, "hole_barrier_eV": 4.23, "interface_energy_J_per_m2": -6.15, "rough_electron_barriers_at_the_semiconductors_upper_and_lower_faces_from_the_field_in_its_middle_eV": [0.22, -0.3], "depth_of_the_deepest_atom_whose_bonding_differs_from_the_bulks_angstrom": 6.1, "k_mesh": [6, 2, 1], "largest_force_eV_per_angstrom": 0.279, "relaxation_settled": true, "thickest_mixed_layer_angstrom": 3.7, "contact_atoms": 37, "contact_atoms_over_3.6_angstrom_from_the_semiconductors": 12, "structure_from_the_learned_potential": {"lattice_angstrom": [[5.808, 0.0, 0.0], [2.884, 11.902, 0.0], [-2.932, -4.472, 37.533]], "species": ["Tm", "Tm", "Tm", "Tm", "Tm", "Tm", "Tm", "Ga", "Ga", "Tm", "O", "Tm", "Tm", "Tm", "O", "O", "O", "O", "Ga", "Tm", "O", "O", "O", "Tm", "Tm", "Tm", "O", "O", "Ga", "Ga", "O", "O", "O", "Ga", "Ga", "O", "O", "Ga", "O", "O", "Ga", "Ga", "O", "Ga", "O", "Ga", "Ga", "Ga", "Ga", "O", "O", "O", "O", "O", "O", "Ga", "Ga", "Ga", "Ga", "O", "O", "O", "O", "O", "O", "Ga", "Ga", "Ga", "Ga", "O", "O", "O", "O", "O", "O", "Ga", "Ga", "Ga", "Ga", "O", "O", "O", "O", "O", "O", "Ga", "Ga", "Ga", "Ga", "O", "O", "O", "O", "O", "O", "Ga", "Ga", "Ga", "Ga", "O", "O", "O", "O", "O", "O", "Ga", "Ga", "Ga", "Ga", "O", "O", "O", "O", "O", "O", "Ga", "Ga", "Ga", "Ga", "O", "O", "O", "O", "O", "O", "Ga", "Ga", "Ga", "Ga", "O", "O", "O", "O", "O", "O", "Ga", "O", "O", "O", "Ga", "O", "Ga", "Ga", "O", "Tm", "Tm", "O", "Tm", "Tm", "O", "O", "O", "O", "Tm", "Tm", "O", "Tm", "Ga", "Tm", "Tm", "Tm", "Tm", "Tm", "Tm", "Tm", "Tm", "Tm", "Tm", "Tm", "Tm", "Tm", "Tm", "Tm"], "cartesian_positions_angstrom": [[8.12, 5.75, -16.852], [2.498, 2.394, -16.98], [8.011, 9.121, -16.958], [5.544, 0.464, -16.081], [5.41, 11.045, -17.278], [5.372, 4.061, -15.917], [5.122, 7.749, -16.02], [2.336, 0.715, -14.381], [6.886, 10.423, -14.436], [2.417, 3.735, -13.498], [4.69, 7.686, -14.012], [4.926, 1.128, -12.932], [6.787, 7.206, -13.078], [4.153, 9.597, -13.023], [2.421, 5.574, -12.231], [5.564, 5.582, -11.945], [6.767, 3.01, -11.888], [2.573, 8.46, -11.941], [5.324, 4.006, -12.977], [3.924, 6.796, -11.146], [5.543, 8.383, -11.647], [4.506, 10.942, -10.98], [4.227, 0.347, -10.981], [6.952, 9.923, -11.018], [1.977, 1.198, -10.923], [7.021, 4.915, -10.388], [2.596, 6.433, -9.427], [3.029, 1.834, -9.031], [4.615, 0.788, -9.18], [3.591, 3.688, -9.311], [2.44, 10.01, -9.174], [6.186, 1.67, -9.336], [5.565, 6.176, -9.166], [4.309, 10.296, -9.191], [5.556, 8.064, -8.786], [1.432, 3.918, -8.052], [4.41, 11.641, -7.796], [2.78, 6.964, -7.704], [4.346, -0.028, -7.564], [7.04, 8.069, -7.544], [5.768, 4.98, -7.635], [1.437, 1.823, -7.719], [4.22, 4.0, -7.551], [7.477, 10.002, -7.43], [4.322, 7.925, -7.383], [4.395, 10.87, -6.116], [4.366, 1.098, -6.079], [3.003, 4.079, -6.046], [5.696, 7.845, -5.975], [2.824, 9.912, -5.994], [6.027, 1.892, -6.186], [5.965, 9.851, -6.08], [2.767, 2.11, -6.18], [2.778, 5.977, -6.142], [5.849, 5.919, -6.083], [5.802, 4.873, -4.557], [2.89, 7.029, -4.557], [7.328, 10.013, -4.557], [1.364, 1.888, -4.557], [4.192, 3.996, -4.557], [4.5, 7.906, -4.557], [1.58, 3.888, -4.557], [7.111, 8.013, -4.557], [4.309, 0.045, -4.557], [4.382, 11.857, -4.557], [4.339, 10.824, -3.038], [4.352, 1.078, -3.038], [2.982, 4.062, -3.038], [5.709, 7.839, -3.038], [2.729, 9.947, -3.038], [5.962, 1.955, -3.038], [5.926, 9.839, -3.038], [2.766, 2.062, -3.038], [2.847, 5.996, -3.038], [5.844, 5.906, -3.038], [5.802, 4.873, -1.519], [2.89, 7.029, -1.519], [7.328, 10.013, -1.519], [1.364, 1.888, -1.519], [4.192, 3.996, -1.519], [4.5, 7.906, -1.519], [1.58, 3.888, -1.519], [7.111, 8.013, -1.519], [4.309, 0.045, -1.519], [4.382, 11.857, -1.519], [4.339, 10.824, 0.0], [4.352, 1.078, 0.0], [2.982, 4.062, 0.0], [5.709, 7.839, 0.0], [2.729, 9.947, 0.0], [5.962, 1.955, 0.0], [5.926, 9.839, 0.0], [2.766, 2.062, 0.0], [2.847, 5.996, 0.0], [5.844, 5.906, 0.0], [5.802, 4.873, 1.519], [2.89, 7.029, 1.519], [7.328, 10.013, 1.519], [1.364, 1.888, 1.519], [4.192, 3.996, 1.519], [4.5, 7.906, 1.519], [1.58, 3.888, 1.519], [7.111, 8.013, 1.519], [4.309, 0.045, 1.519], [4.382, 11.857, 1.519], [4.339, 10.824, 3.038], [4.352, 1.078, 3.038], [2.982, 4.062, 3.038], [5.709, 7.839, 3.038], [2.729, 9.947, 3.038], [5.962, 1.955, 3.038], [5.926, 9.839, 3.038], [2.766, 2.062, 3.038], [2.847, 5.996, 3.038], [5.844, 5.906, 3.038], [5.802, 4.873, 4.557], [2.89, 7.029, 4.557], [7.328, 10.013, 4.557], [1.364, 1.888, 4.557], [4.192, 3.996, 4.557], [4.5, 7.906, 4.557], [1.58, 3.888, 4.557], [7.111, 8.013, 4.557], [4.309, 0.045, 4.557], [4.382, 11.857, 4.557], [4.433, 11.003, 6.179], [4.483, 1.041, 6.049], [2.866, 4.03, 6.031], [5.711, 7.741, 5.967], [2.89, 10.007, 5.96], [6.062, 1.976, 6.101], [5.962, 9.943, 6.105], [2.958, 2.046, 6.215], [2.796, 5.942, 6.093], [5.767, 5.84, 6.182], [7.497, 10.005, 7.303], [4.329, 7.855, 7.445], [7.012, 8.102, 7.369], [1.904, 3.716, 7.818], [0.046, 3.193, 7.616], [4.454, 0.07, 7.657], [2.629, 6.887, 7.743], [5.219, 5.9, 8.135], [4.477, 11.273, 8.058], [5.282, 9.213, 8.786], [2.872, 1.663, 8.669], [7.463, 9.766, 9.202], [2.816, 11.624, 9.585], [2.154, 4.832, 9.816], [3.508, 3.29, 10.118], [1.216, 1.341, 10.371], [4.053, 0.762, 10.433], [6.199, 4.544, 11.009], [2.156, 8.269, 10.786], [5.067, 6.284, 11.442], [2.866, 6.276, 11.46], [5.259, 2.642, 11.174], [4.805, 9.388, 11.711], [5.416, 12.342, 11.961], [2.452, 6.327, 13.698], [2.469, 10.075, 13.629], [5.376, 8.16, 14.482], [2.459, 2.733, 14.993], [5.318, 4.847, 14.903], [5.329, 1.296, 14.559], [5.298, 11.328, 15.486], [5.367, 6.711, 17.942], [2.474, 5.039, 17.199], [5.36, 3.063, 17.515], [5.358, 9.9, 18.571], [2.465, 8.453, 16.739], [2.421, 1.485, 18.48], [8.211, 11.652, 17.561]]}, "structure_relaxed_in_r2scan": {"lattice_angstrom": [[5.808, 0.0, 0.0], [2.884, 11.902, 0.0], [-2.747, -4.88, 36.458]], "species": ["Tm", "Tm", "Tm", "Tm", "Tm", "Tm", "Tm", "Ga", "Ga", "Tm", "O", "Tm", "Tm", "Tm", "O", "O", "O", "O", "Ga", "Tm", "O", "O", "O", "Tm", "Tm", "Tm", "O", "O", "Ga", "Ga", "O", "O", "O", "Ga", "Ga", "O", "O", "Ga", "O", "O", "Ga", "Ga", "O", "Ga", "O", "Ga", "Ga", "Ga", "Ga", "O", "O", "O", "O", "O", "O", "Ga", "Ga", "Ga", "Ga", "O", "O", "O", "O", "O", "O", "Ga", "Ga", "Ga", "Ga", "O", "O", "O", "O", "O", "O", "Ga", "Ga", "Ga", "Ga", "O", "O", "O", "O", "O", "O", "Ga", "Ga", "Ga", "Ga", "O", "O", "O", "O", "O", "O", "Ga", "Ga", "Ga", "Ga", "O", "O", "O", "O", "O", "O", "Ga", "Ga", "Ga", "Ga", "O", "O", "O", "O", "O", "O", "Ga", "Ga", "Ga", "Ga", "O", "O", "O", "O", "O", "O", "Ga", "Ga", "Ga", "Ga", "O", "O", "O", "O", "O", "O", "Ga", "O", "O", "O", "Ga", "O", "Ga", "Ga", "O", "Tm", "Tm", "O", "Tm", "Tm", "O", "O", "O", "O", "Tm", "Tm", "O", "Tm", "Ga", "Tm", "Tm", "Tm", "Tm", "Tm", "Tm", "Tm", "Tm", "Tm", "Tm", "Tm", "Tm", "Tm", "Tm", "Tm"], "cartesian_positions_angstrom": [[7.506, 5.624, -16.267], [1.949, 2.236, -16.801], [7.747, 8.998, -16.325], [5.252, 0.413, -15.609], [5.137, 10.81, -16.556], [4.665, 3.802, -15.971], [4.627, 7.357, -15.352], [2.435, 0.877, -14.158], [6.788, 10.464, -13.916], [2.224, 3.822, -13.373], [4.624, 7.848, -13.298], [5.077, 1.801, -12.569], [6.766, 7.44, -12.764], [4.002, 9.89, -12.88], [2.306, 5.703, -12.162], [5.509, 5.684, -11.91], [6.772, 2.98, -11.718], [2.59, 8.676, -11.724], [5.134, 4.839, -13.608], [3.865, 6.907, -11.244], [5.783, 8.201, -10.821], [4.648, 11.03, -10.923], [4.273, 0.548, -10.899], [6.925, 10.146, -10.939], [2.068, 1.271, -10.825], [6.949, 4.949, -10.494], [2.687, 6.345, -9.457], [3.049, 1.859, -8.92], [4.68, 0.884, -9.094], [3.507, 3.755, -9.238], [2.47, 10.176, -9.172], [6.256, 1.764, -9.231], [5.705, 6.027, -9.078], [4.39, 10.342, -9.099], [5.687, 7.982, -8.917], [1.582, 3.882, -7.733], [4.384, 11.726, -7.697], [2.841, 6.946, -7.75], [4.363, -0.001, -7.515], [7.103, 8.076, -7.604], [5.854, 4.937, -7.578], [1.501, 1.805, -7.63], [4.298, 3.975, -7.531], [7.453, 10.023, -7.47], [4.412, 7.878, -7.495], [4.389, 10.853, -6.099], [4.388, 1.116, -6.058], [2.97, 4.077, -6.108], [5.688, 7.849, -6.026], [2.807, 9.911, -6.008], [6.028, 1.923, -6.126], [5.964, 9.839, -6.059], [2.79, 2.074, -6.067], [2.831, 6.003, -6.135], [5.866, 5.936, -6.051], [5.802, 4.873, -4.557], [2.89, 7.029, -4.557], [7.328, 10.013, -4.557], [1.364, 1.888, -4.557], [4.192, 3.996, -4.557], [4.5, 7.906, -4.557], [1.58, 3.888, -4.557], [7.111, 8.013, -4.557], [4.309, 0.045, -4.557], [4.382, 11.857, -4.557], [4.339, 10.824, -3.038], [4.352, 1.078, -3.038], [2.982, 4.062, -3.038], [5.709, 7.839, -3.038], [2.729, 9.947, -3.038], [5.962, 1.955, -3.038], [5.926, 9.839, -3.038], [2.766, 2.062, -3.038], [2.847, 5.996, -3.038], [5.844, 5.906, -3.038], [5.802, 4.873, -1.519], [2.89, 7.029, -1.519], [7.328, 10.013, -1.519], [1.364, 1.888, -1.519], [4.192, 3.996, -1.519], [4.5, 7.906, -1.519], [1.58, 3.888, -1.519], [7.111, 8.013, -1.519], [4.309, 0.045, -1.519], [4.382, 11.857, -1.519], [4.339, 10.824, 0.0], [4.352, 1.078, 0.0], [2.982, 4.062, 0.0], [5.709, 7.839, 0.0], [2.729, 9.947, 0.0], [5.962, 1.955, 0.0], [5.926, 9.839, 0.0], [2.766, 2.062, 0.0], [2.847, 5.996, 0.0], [5.844, 5.906, 0.0], [5.802, 4.873, 1.519], [2.89, 7.029, 1.519], [7.328, 10.013, 1.519], [1.364, 1.888, 1.519], [4.192, 3.996, 1.519], [4.5, 7.906, 1.519], [1.58, 3.888, 1.519], [7.111, 8.013, 1.519], [4.309, 0.045, 1.519], [4.382, 11.857, 1.519], [4.339, 10.824, 3.038], [4.352, 1.078, 3.038], [2.982, 4.062, 3.038], [5.709, 7.839, 3.038], [2.729, 9.947, 3.038], [5.962, 1.955, 3.038], [5.926, 9.839, 3.038], [2.766, 2.062, 3.038], [2.847, 5.996, 3.038], [5.844, 5.906, 3.038], [5.802, 4.873, 4.557], [2.89, 7.029, 4.557], [7.328, 10.013, 4.557], [1.364, 1.888, 4.557], [4.192, 3.996, 4.557], [4.5, 7.906, 4.557], [1.58, 3.888, 4.557], [7.111, 8.013, 4.557], [4.309, 0.045, 4.557], [4.382, 11.857, 4.557], [4.436, 10.939, 6.17], [4.428, 1.033, 6.059], [2.912, 4.038, 6.097], [5.658, 7.793, 6.044], [2.862, 10.027, 5.92], [5.994, 1.962, 6.04], [5.982, 9.931, 6.028], [2.898, 2.034, 6.212], [2.816, 5.971, 6.103], [5.77, 5.913, 6.103], [7.504, 9.963, 7.297], [4.24, 8.122, 7.392], [6.98, 8.125, 7.414], [1.838, 3.724, 7.807], [0.038, 2.876, 7.767], [4.384, 0.007, 7.614], [2.725, 6.951, 7.77], [5.172, 5.387, 7.88], [4.48, 11.194, 8.026], [5.318, 9.19, 8.816], [2.871, 1.718, 8.706], [7.54, 9.802, 9.209], [2.81, 11.728, 9.394], [2.148, 4.808, 9.724], [3.518, 3.313, 10.048], [1.28, 1.254, 10.359], [4.099, 0.787, 10.357], [6.248, 4.509, 10.922], [2.222, 8.229, 10.684], [5.052, 6.188, 11.255], [2.883, 6.228, 11.256], [5.3, 2.618, 10.992], [4.8, 9.282, 11.742], [5.473, 12.2, 11.75], [2.37, 5.952, 13.379], [2.343, 9.692, 13.638], [5.268, 7.765, 14.374], [2.43, 2.411, 14.616], [5.291, 4.436, 14.572], [5.29, 1.05, 14.252], [5.217, 11.09, 14.956], [5.393, 6.086, 17.608], [2.475, 4.463, 16.896], [5.307, 2.598, 17.168], [5.238, 9.287, 17.638], [2.37, 7.828, 16.431], [2.336, 1.035, 17.842], [8.154, 11.131, 16.953]]}}], "notes_on_the_results": {"notes": ["in cell 1 one or more of the contact's atoms have at least four O neighbours, as in their oxide, which the mixed layer's thickness can miss; the barrier is that of this reacted interface", "in cell 1 the two interfaces together hold much more O than the semiconductor's formula gives, as the search could add and remove atoms; a real contact with less O to draw on could have another barrier", "at electron barriers under 0.31 eV the Fermi level is inside r²SCAN's own conduction band, whose electrons may hold the barrier up", "in its cell the two crystals have mixed, so the interface isn't abrupt: the barrier there is that of the mixed layer found, and not of the contact's own crystal and face, and the interface energy includes the heat of that reaction, as far as this thin cell and short search let it go", "the search could add or remove atoms at the chemical potentials given, as if from a reservoir, and the interface energy includes what that gained; had the two crystals been their only source, with pure elements left over, the same cells would give −4.94 J/m², or less if those elements reacted in turn", "the learned potential has this contact's own cell up to 4% from r²SCAN's, so its choice of cells, and the strain energy that the interface energy rests on, are less sure", "the valence edge is the highest level on the k-mesh, without spin–orbit coupling, so the gap and the hole barrier may be a little over this method's converged values"]}, "run_times": ["structure search with the learned potential PET-MAD (173 atoms): 720 s on 16 vCPUs (AMD EPYC).", "r²SCAN relaxation in our DFT code (173 atoms): 998 s on 16 vCPUs (AMD EPYC).", "r²SCAN single point in our DFT code (173 atoms): 1,068 s on 16 vCPUs (AMD EPYC)."]}